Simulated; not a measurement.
{"series": "Guests put into the same voids of amorphous Ru₃₇Ta₃₇N₂₆, in which only the guest changes", "guest": "La", "host": "amorphous Ru₃₇Ta₃₇N₂₆", "what": "One extra La atom, put in turn into each cell's roomiest void and the roomiest that lies 4.5 Å or more from that, and the lowest way that was found out of the place in which it comes to rest. That can be the site of a host atom, which it has pushed away. These are single hops, often uphill or with neighbours moving too, and not a path across the film.", "method": "Plane-wave PAW DFT in our DFT code, in neutral cells at the host's own lattice, with a Gaussian smearing of 0.1 eV and no vibrational terms. r²SCAN relaxed the atoms to about 0.025 eV/Å, and ran climbing-image elastic bands to 0.06, at the one k-point (¼, ¼, ¼) and without the program's default test that a top has only one unstable direction. Its energies are single points with a search for lower electronic states, on a shifted 2×2×2 mesh, with a smooth cutoff centred on 510 eV, and are extrapolated to no smearing. PBEsol and RPBE have the same structures, scaled to the host's volume in that functional, with no relaxation or search of their own, so a very low barrier can come out negative. They start from r²SCAN's state, or for a foreign guest from V to Ni afresh, with a moment on it.", "search": "The learned potential PET-MAD-S 1.6 let the guest fall, up to six times, to any lower state that it found within 2 Å or behind a barrier under 0.3 eV. It then pulled it in up to 16 directions until it rested in a well 2 Å or more away, and relaxed up to six of those paths. r²SCAN ran up to four of the lowest. From r²SCAN's start, another learned potential then made bands to up to 32 points around the guest, and r²SCAN ran up to three of the lowest. Where r²SCAN met a lower start, both searches proposed again from there, for up to six rounds in all. r²SCAN's lowest band from the last start that moves the guest 1.8 Å or more is given, with any that ends in a well preferred.", "definitions": "The solution energy is the cell's with the guest, less the host's and that of an atom of the guest's element. Where the host relaxed to a lower state once the guest was taken out, that state is the reference (host_settled_by_eV). The barrier is the path's top over its start, and the top over the element is the sum of those two. Any settling of the glass along the path counts in its top and end. Where the guest's resting place includes the chief moves of a still lower state, which the same cell reached once a guest was taken out in another run, that one is the reference (host_settled_in_another_run_by_eV). An element's reference is its crystal, relaxed in each functional: double hexagonal close-packed La. A rate is (kT/h) exp(−barrier/kT), with that prefactor assumed, for a guest that is already at the start. It ignores the hop back, and so is no rate of diffusion. Neighbours lie within 0.45 Å of the sum of the two covalent radii. Charges and volumes are Bader's, and are null where the program warned of unstable basins at or beside the guest, and for Be, whose charges proved erratic. Moments are Hirshfeld's, and in a host that is otherwise no magnet a small one on the cell alone may be an artefact. atoms_near lists those within 3.6 Å of the guest, by their x, y and z from it in Å. band is at the one k-point, and gives each image's distance of the guest from its start in Å, and its energy in eV. Of the other bands, an unfinished one was usually stopped as too high, so its top is no saddle, and one to no well ends under 0.05 eV below its top. band's_warnings are the program's own codes. estimated_change_at_a_relaxed_volume_eV comes from the pressures and the bulk modulus, and isn't included in any value.", "lab_check": "This missed its check. It rests on three loose measurements of Cu's activation energy, with a mark of 25% on average. The last probably includes the energy of solution, and our mean top over the element is 58% under it. We found no value that we could use for amorphous Ta–N, Ta–Si–N, Ti–Si–N, W–N or a carbide. In 32 scored cases in metallic glasses the same barrier was on average 53% off, and too low in all. So these single hops' barriers and rates shouldn't be taken for those of long-range diffusion. No solution energy was checked.", "known_errors": "Sites differ, so in nitrides and carbides a case's mean solution energy has a standard error of about 0.24 eV (34% of its typical size), and its mean barrier one of 0.23 eV (18%). In other hosts those are 0.16 eV (26%) and 0.18 eV (16%). A missed path leaves a barrier too high, and a missed site leaves a solution energy too high and usually its barrier too low. A settling of the glass that no run exposed counts as binding, and leaves a solution energy too low. The later rounds of the search lowered the first round's top by over 0.1 eV in 161 of 791 voids. In 5% of hops the motion across the top is chiefly the host's, so the barrier of the guest's own step may differ. In 15 cases, a search twice as hard from another seed moved 90 solution energies by a mean of 0.24 eV (31% of their mean size): 22 down and 14 up by over 0.1 eV, and at worst by 2.0. It moved 88 barriers by a mean of 0.29 eV (22% of their mean size): 22 down and 24 up by over 0.1 eV, and at worst by 2.5. It moved those 15 cases' mean barriers by a mean of 0.16 eV (12% of their mean size). Going from the one k-point to the mesh moved 1309 barriers of voids and vacancies by a mean of 0.05 eV (5% of their mean size), and a 3×3×3 mesh then moved 16 voids' barriers by a mean of 0.02 eV (1% of their mean size). VASP's r²SCAN, on the same structures, differed from 23 barriers by a mean of 0.005 eV (0.5% of their mean size). The test of a top's order left 13 voids' barriers unchanged, 12 of them in metallic glasses. Three more, in trial cells of nitrides, gave no comparison, as the repeat found a lower start. No larger cell was tried.", "the_host": {"cells": "3 periodic cells with no surface, chosen from four or five for a low energy and no strong Bragg peak, though so small a cell can be partly ordered or demixed. Learned potentials quenched them from the melt (NEP89, under 1 GPa, at about 40 and 100 K/ps), with springs to keep hot anions from pairing. The learned PET-MAD-S 1.6 annealed each briefly and kept whichever of 540 or more local disturbances, swaps of unlike atoms among them, lowered it, and r²SCAN relaxed it to about zero stress. Such a glass can still settle further, and a deposited film can be more porous, less pure or crystalline.", "atoms_in_a_cell": {"N": 28, "Ru": 40, "Ta": 40}, "in_r²SCAN_without_spin": {"density_g_cm3": 13.24, "one_cell's_rough_bulk_modulus_GPa": 230, "states_at_the_Fermi_level_per_eV_and_atom": 0.48, "mean_Bader_charges_e": {"N": -1.59, "Ru": -0.57, "Ta": 1.68}}}, "over_the_voids": {"solution_energy_eV": {"count": 6, "mean": {"r²SCAN": 0.45, "PBEsol": 0.08, "RPBE": 0.48}, "r²SCAN's_range": [-2.12, 2.39], "r²SCAN's_standard_error": 0.67, "methods'_agreement_beyond_0.05_eV": {"on_each_member's_sign": {"agree": 5, "disagree": 0, "too_close_to_tell": 1}, "on_each_pair's_order": {"agree": 14, "disagree": 0, "too_close_to_tell": 1}}}, "barrier_eV": {"count": 6, "mean": {"r²SCAN": 2.82, "PBEsol": 2.78, "RPBE": 2.61}, "r²SCAN's_range": [1.38, 5.46], "r²SCAN's_standard_error": 0.67, "methods'_agreement_beyond_0.05_eV": {"on_each_member's_sign": {"agree": 6, "disagree": 0}, "on_each_pair's_order": {"agree": 14, "disagree": 0, "too_close_to_tell": 1}}}, "top_over_the_element_eV": {"count": 6, "mean": {"r²SCAN": 3.27, "PBEsol": 2.87, "RPBE": 3.09}, "r²SCAN's_range": [0.45, 4.83], "r²SCAN's_standard_error": 0.67, "methods'_agreement_beyond_0.05_eV": {"on_each_member's_sign": {"agree": 5, "disagree": 0, "too_close_to_tell": 1}, "on_each_pair's_order": {"agree": 13, "disagree": 1, "too_close_to_tell": 1}}}}, "voids": [{"cell": 1, "solution_energy_eV": {"r²SCAN": 0.3, "PBEsol": 0.16, "RPBE": 0.05}, "barrier_eV": {"r²SCAN": 4.11, "PBEsol": 3.78, "RPBE": 4.0}, "top_over_the_element_eV": {"r²SCAN": 4.41, "PBEsol": 3.94, "RPBE": 4.04}, "end_over_start_eV": {"r²SCAN": 2.21, "PBEsol": 1.67, "RPBE": 2.3}, "log10_of_the_hop's_rate_per_s": {"100 °C": {"r²SCAN": -42.7, "PBEsol": -38.2, "RPBE": -41.1, "spread": 4.5}, "400 °C": {"r²SCAN": -17.7, "PBEsol": -15.2, "RPBE": -16.8, "spread": 2.5}}, "host_settled_in_another_run_by_eV": {"r²SCAN": 0.14}, "in_r²SCAN": {"start's_distance_from_the_void_Å": 1.4, "at_the_start": {"neighbours": {"N": {"count": 6, "shortest_Å": 2.41, "mean_Å": 2.89}, "Ru": {"count": 5, "shortest_Å": 2.65, "mean_Å": 3.25}, "Ta": {"count": 10, "shortest_Å": 2.95, "mean_Å": 3.69}}, "charge_e": 1.47, "volume_Å³": 20.2, "moment_μB": 0.0}, "host_atoms_displaced_over_1_Å_at_the_start": {"N": 3, "Ru": 2, "Ta": 1}, "rise_in_the_cell's_pressure_on_insertion_GPa": 6.58, "estimated_change_at_a_relaxed_volume_eV": {"solution_energy": -0.78, "barrier": -0.07}, "at_the_top": {"neighbours": {"N": {"count": 6, "shortest_Å": 2.33, "mean_Å": 2.61}, "Ru": {"count": 2, "shortest_Å": 2.38, "mean_Å": 2.82}, "Ta": {"count": 9, "shortest_Å": 3.09, "mean_Å": 3.36}}, "charge_e": 1.47, "volume_Å³": 17.6, "moment_μB": 0.0}, "moving_most_across_the_top": "Ru, 2.4 Å from the guest", "at_the_end": {"neighbours": {"N": {"count": 6, "shortest_Å": 2.4, "mean_Å": 2.6}, "Ru": {"count": 5, "shortest_Å": 2.87, "mean_Å": 3.63}, "Ta": {"count": 11, "shortest_Å": 3.11, "mean_Å": 3.5}}, "charge_e": 1.67, "volume_Å³": 17.8, "moment_μB": 0.0}, "jump_Å": 2.31, "neighbours_left_behind": 9, "other_atoms_that_moved_over_1_Å": ["Ta 2.7", "Ru 2.6", "Ru 1.9", "Ru 1.7", "Ta 1.6", "Ta 1.1", "Ru 1.0"], "band": [[0.0, 0.0], [0.2, 0.46], [0.5, 1.32], [1.0, 2.52], [1.2, 3.74], [1.6, 4.08], [1.8, 3.58], [1.9, 3.42], [2.1, 3.25], [2.3, 2.73], [2.3, 2.04]], "moved_with_spin": false, "rise_in_the_cell's_pressure_from_start_to_top_GPa": 0.26}}, {"cell": 1, "took_the_site_of_a_host_atom": "Ta", "doubts": ["Some of these results are doubtful; see the notes after them."], "solution_energy_eV": {"r²SCAN": 2.39, "PBEsol": 1.76, "RPBE": 2.2}, "barrier_eV": {"r²SCAN": 2.0, "PBEsol": 2.27, "RPBE": 1.84}, "top_over_the_element_eV": {"r²SCAN": 4.39, "PBEsol": 4.03, "RPBE": 4.04}, "end_over_start_eV": {"r²SCAN": 1.01, "PBEsol": 1.09, "RPBE": 1.05}, "log10_of_the_hop's_rate_per_s": {"100 °C": {"r²SCAN": -14.1, "PBEsol": -17.8, "RPBE": -11.9, "spread": 5.9}, "400 °C": {"r²SCAN": -1.8, "PBEsol": -3.9, "RPBE": -0.6, "spread": 3.3}}, "host_settled_in_another_run_by_eV": {"r²SCAN": 0.14}, "in_r²SCAN": {"start's_distance_from_the_void_Å": 2.5, "at_the_start": {"neighbours": {"N": {"count": 3, "shortest_Å": 2.44, "mean_Å": 2.45}, "Ru": {"count": 7, "shortest_Å": 2.84, "mean_Å": 3.18}, "Ta": {"count": 10, "shortest_Å": 2.86, "mean_Å": 3.64}}, "charge_e": 1.39, "volume_Å³": 17.9, "moment_μB": 0.0}, "host_atoms_displaced_over_1_Å_at_the_start": {"N": 3, "Ta": 1}, "rise_in_the_cell's_pressure_on_insertion_GPa": 4.26, "estimated_change_at_a_relaxed_volume_eV": {"solution_energy": -0.31, "barrier": -0.41}, "at_the_top": {"neighbours": {"N": {"count": 3, "shortest_Å": 2.36, "mean_Å": 2.55}, "Ru": {"count": 7, "shortest_Å": 3.03, "mean_Å": 3.41}, "Ta": {"count": 7, "shortest_Å": 2.87, "mean_Å": 3.32}}, "charge_e": 1.3, "volume_Å³": 19.6, "moment_μB": 0.0}, "moving_most_across_the_top": "N, 6.7 Å from the guest", "at_the_end": {"neighbours": {"N": {"count": 2, "shortest_Å": 2.41, "mean_Å": 2.55}, "Ru": {"count": 7, "shortest_Å": 2.83, "mean_Å": 3.23}, "Ta": {"count": 8, "shortest_Å": 3.18, "mean_Å": 3.46}}, "charge_e": 1.44, "volume_Å³": 19.6, "moment_μB": 0.0}, "jump_Å": 2.51, "neighbours_left_behind": 10, "other_atoms_that_moved_over_1_Å": ["Ru 2.9", "Ta 1.7", "Ru 1.5", "Ru 1.5", "Ta 1.2", "Ru 1.2", "Ta 1.2", "Ru 1.1", "Ru 1.1", "N 1.1", "N 1.0"], "band": [[0.0, 0.0], [0.5, 0.61], [0.9, 1.04], [0.7, 0.83], [0.8, 1.31], [1.0, 1.43], [1.1, 2.14], [1.4, 1.22], [2.1, 1.11], [2.5, 0.34], [2.5, 1.05]], "band's_warnings": ["neb_end_point"], "other_bands'_tops_eV": ["3.65 (unfinished)"], "moved_with_spin": false, "rise_in_the_cell's_pressure_from_start_to_top_GPa": 2.08}, "notes_on_the_results": {"doubts": ["The motion across the top is chiefly that of other atoms, so the barrier of the hopping atom's own step may differ."]}}, {"cell": 2, "solution_energy_eV": {"r²SCAN": -2.12, "PBEsol": -2.75, "RPBE": -1.9}, "barrier_eV": {"r²SCAN": 2.57, "RPBE": 2.39}, "top_over_the_element_eV": {"r²SCAN": 0.45, "PBEsol": 0.02, "RPBE": 0.49}, "end_over_start_eV": {"r²SCAN": 2.46, "PBEsol": 2.49, "RPBE": 2.31}, "log10_of_the_hop's_rate_per_s": {"100 °C": {"r²SCAN": -21.8, "PBEsol": -24.5, "RPBE": -19.4, "spread": 5.1}, "400 °C": {"r²SCAN": -6.1, "PBEsol": -7.6, "RPBE": -4.8, "spread": 2.8}}, "in_r²SCAN": {"start's_distance_from_the_void_Å": 0.4, "at_the_start": {"neighbours": {"N": {"count": 6, "shortest_Å": 2.5, "mean_Å": 2.61}, "Ru": {"count": 2, "shortest_Å": 3.54, "mean_Å": 3.62}, "Ta": {"count": 11, "shortest_Å": 3.23, "mean_Å": 3.48}}, "charge_e": 1.72, "volume_Å³": 18.6, "moment_μB": 0.0, "atoms_near": "N 1.15 0.78 -2.08; N -0.80 -2.35 0.36; N -1.30 0.32 2.18; N -1.06 -0.70 -2.22; N 1.84 -0.15 1.88; N 1.95 -2.08 -0.70; Ta -1.46 -1.74 2.30; Ta -0.87 1.33 -2.82; Ta 1.59 2.67 -1.03; Ta -0.92 -2.76 -1.62; N -3.30 0.24 -0.51; Ta 0.59 0.80 3.20; Ta 3.16 -1.15 0.70; Ta 2.54 -0.82 -2.27; Ta -3.07 1.12 1.27; Ru 3.03 1.55 0.97"}, "host_atoms_displaced_over_1_Å_at_the_start": {"N": 1}, "rise_in_the_cell's_pressure_on_insertion_GPa": 1.79, "estimated_change_at_a_relaxed_volume_eV": {"solution_energy": -0.07, "barrier": -0.1}, "at_the_top": {"neighbours": {"N": {"count": 5, "shortest_Å": 2.38, "mean_Å": 2.63}, "Ta": {"count": 11, "shortest_Å": 2.85, "mean_Å": 3.44}}, "charge_e": 1.43, "volume_Å³": 19.8, "moment_μB": 0.0, "atoms_near": "N 0.40 -0.68 -2.25; N 0.98 -2.23 0.31; N 0.38 0.74 2.49; N -2.65 0.83 0.64; N -1.31 -1.87 1.70; Ta 0.68 -1.48 2.34; Ta -1.43 1.76 1.92; Ta 0.64 1.41 -2.66; Ta -1.62 -0.89 -2.56; Ta 0.89 -2.69 -1.65; N 2.65 -0.91 1.80; N 2.60 0.83 -2.00; Ta -2.19 2.04 -1.61; Ta 0.29 3.46 0.03"}, "moving_most_across_the_top": "the guest", "at_the_end": {"neighbours": {"N": {"count": 6, "shortest_Å": 2.52, "mean_Å": 2.59}, "Ru": {"count": 1, "shortest_Å": 3.35, "mean_Å": 3.35}, "Ta": {"count": 11, "shortest_Å": 2.87, "mean_Å": 3.42}}, "charge_e": 1.51, "volume_Å³": 18.6, "moment_μB": 0.0}, "jump_Å": 2.5, "neighbours_left_behind": 9, "other_atoms_that_moved_over_1_Å": ["N 1.8", "N 1.6", "Ta 1.2", "Ru 1.0"], "band": [[0.0, 0.0], [0.0, 0.53], [0.0, 0.33], [0.1, 1.28], [0.1, 1.39], [0.1, 1.97], [0.2, 1.84], [0.6, 2.09], [1.6, 2.7], [2.5, 2.35], [2.5, 2.58]], "band's_warnings": ["neb_end_point"], "other_bands'_tops_eV": ["2.85", "3.13 (unfinished)", "5.24 (unfinished)"], "moved_with_spin": false, "rise_in_the_cell's_pressure_from_start_to_top_GPa": 1.09}}, {"cell": 2, "took_the_site_of_a_host_atom": "Ta", "solution_energy_eV": {"r²SCAN": -0.63, "PBEsol": -1.16, "RPBE": -0.48}, "barrier_eV": {"r²SCAN": 5.46, "PBEsol": 5.29, "RPBE": 4.98}, "top_over_the_element_eV": {"r²SCAN": 4.83, "PBEsol": 4.13, "RPBE": 4.5}, "end_over_start_eV": {"r²SCAN": 4.66, "PBEsol": 4.47, "RPBE": 4.3}, "log10_of_the_hop's_rate_per_s": {"100 °C": {"r²SCAN": -60.9, "PBEsol": -58.6, "RPBE": -54.3, "spread": 6.6}, "400 °C": {"r²SCAN": -27.8, "PBEsol": -26.5, "RPBE": -24.1, "spread": 3.7}}, "in_r²SCAN": {"start's_distance_from_the_void_Å": 1.9, "at_the_start": {"neighbours": {"N": {"count": 6, "shortest_Å": 2.24, "mean_Å": 2.6}, "Ru": {"count": 3, "shortest_Å": 3.1, "mean_Å": 3.16}, "Ta": {"count": 10, "shortest_Å": 3.17, "mean_Å": 3.5}}, "charge_e": 1.71, "volume_Å³": 17.8, "moment_μB": 0.0, "atoms_near": "N -1.03 1.98 -0.14; N -1.23 -2.19 0.09; N 1.41 -2.02 -0.69; N 0.57 0.91 -2.36; N 2.44 1.04 0.62; N -2.85 0.08 0.79; Ru 1.85 -0.76 -2.37; Ru 0.39 -1.29 2.85; Ta -0.39 -2.43 -1.99; Ta 3.08 -0.87 -0.05; Ru -0.92 1.04 2.91; Ta -0.14 2.76 -1.72; Ta -2.21 -1.60 1.79; Ta 0.64 -3.09 1.00; Ta -0.44 3.12 1.41; Ta 1.92 1.15 2.65; N -1.51 -1.08 -3.03"}, "host_atoms_displaced_over_1_Å_at_the_start": {"Ru": 3, "Ta": 3}, "rise_in_the_cell's_pressure_on_insertion_GPa": 2.08, "estimated_change_at_a_relaxed_volume_eV": {"solution_energy": -0.09, "barrier": -0.35}, "at_the_top": {"neighbours": {"N": {"count": 4, "shortest_Å": 2.33, "mean_Å": 2.5}, "Ru": {"count": 4, "shortest_Å": 3.05, "mean_Å": 3.37}, "Ta": {"count": 8, "shortest_Å": 2.81, "mean_Å": 3.36}}, "charge_e": 1.46, "volume_Å³": 19.1, "moment_μB": 0.0}, "moving_most_across_the_top": "the guest", "at_the_end": {"neighbours": {"N": {"count": 4, "shortest_Å": 2.46, "mean_Å": 2.58}, "Ru": {"count": 7, "shortest_Å": 2.93, "mean_Å": 3.32}, "Ta": {"count": 9, "shortest_Å": 2.8, "mean_Å": 3.51}}, "charge_e": 1.36, "volume_Å³": 18.0, "moment_μB": 0.0}, "jump_Å": 4.28, "neighbours_left_behind": 14, "other_atoms_that_moved_over_1_Å": ["Ta 1.6", "N 1.3", "N 1.1"], "band": [[0.0, 0.0], [0.1, 0.42], [0.5, 0.66], [1.0, 2.04], [1.6, 3.6], [2.4, 4.89], [3.5, 5.64], [4.4, 5.3], [4.5, 5.12], [4.4, 5.01], [4.3, 4.85]], "moved_with_spin": false, "rise_in_the_cell's_pressure_from_start_to_top_GPa": 2.57}}, {"cell": 3, "doubts": ["Some of these results are doubtful; see the notes after them."], "barrier_eV": {"PBEsol": 1.31, "RPBE": 1.11}, "end_over_start_eV": {"PBEsol": 1.16, "RPBE": 0.99}, "log10_of_the_hop's_rate_per_s": {"100 °C": {"r²SCAN": -5.9, "PBEsol": -4.7, "RPBE": -2.1, "spread": 3.8}, "400 °C": {"r²SCAN": 2.7, "PBEsol": 3.4, "RPBE": 4.8, "spread": 2.1}}, "in_r²SCAN": {"start's_distance_from_the_void_Å": 0.9, "at_the_start": {"neighbours": {"N": {"count": 7, "shortest_Å": 2.35, "mean_Å": 2.66}, "Ru": {"count": 2, "shortest_Å": 3.03, "mean_Å": 3.04}, "Ta": {"count": 12, "shortest_Å": 2.9, "mean_Å": 3.44}}, "charge_e": 1.53, "volume_Å³": 17.0, "moment_μB": 0.0, "atoms_near": "N -0.88 0.41 2.14; N 1.88 0.82 1.36; N 0.06 -2.39 -0.61; N 0.98 1.53 -1.93; N -0.28 2.68 0.26; N -2.58 0.89 0.11; Ta -2.46 -0.45 -1.46; Ta 1.69 2.38 -0.09; Ru -1.79 -2.42 0.35; Ru -0.49 0.31 -3.00; Ta 2.08 -2.14 -0.75; N 1.33 -2.46 1.60; Ta -0.42 -1.67 2.74; Ta -1.82 2.31 1.53; Ta -3.01 -0.47 1.69; Ta -0.77 2.82 -1.94; Ta 0.85 1.29 3.18; Ta -0.51 -2.55 -2.48"}, "host_atoms_displaced_over_1_Å_at_the_start": {"N": 2}, "rise_in_the_cell's_pressure_on_insertion_GPa": 5.04, "estimated_change_at_a_relaxed_volume_eV": {"solution_energy": -0.49, "barrier": -0.15}, "at_the_top": {"neighbours": {"N": {"count": 6, "shortest_Å": 2.46, "mean_Å": 2.62}, "Ru": {"count": 2, "shortest_Å": 2.66, "mean_Å": 2.93}, "Ta": {"count": 12, "shortest_Å": 2.96, "mean_Å": 3.51}}, "charge_e": 1.54, "volume_Å³": 17.6, "moment_μB": 0.0}, "moving_most_across_the_top": "N, 5.4 Å from the guest", "at_the_end": {"neighbours": {"N": {"count": 6, "shortest_Å": 2.49, "mean_Å": 2.64}, "Ru": {"count": 2, "shortest_Å": 2.65, "mean_Å": 2.9}, "Ta": {"count": 12, "shortest_Å": 2.96, "mean_Å": 3.52}}, "charge_e": 1.55, "volume_Å³": 17.7, "moment_μB": 0.0}, "jump_Å": 1.82, "neighbours_left_behind": 5, "other_atoms_that_moved_over_1_Å": ["Ta 2.0", "N 1.8", "N 1.7", "N 1.4", "N 1.2"], "band": [[0.0, 0.0], [0.2, 1.1], [0.3, 0.63], [0.6, 1.1], [0.7, 0.76], [1.0, 0.84], [1.3, 0.32], [1.4, 0.14], [1.5, 0.52], [1.7], [1.8, 1.42]], "other_bands'_tops_eV": ["2.18 (unfinished)", "3.02 (unfinished)"], "moved_with_spin": false, "rise_in_the_cell's_pressure_from_start_to_top_GPa": 0.71}, "notes_on_the_results": {"doubts": ["The motion across the top is chiefly that of other atoms, so the barrier of the hopping atom's own step may differ."]}}, {"cell": 3, "solution_energy_eV": {"r²SCAN": 1.42, "PBEsol": 1.22, "RPBE": 1.51}, "barrier_eV": {"r²SCAN": 1.38, "PBEsol": 1.28, "RPBE": 1.36}, "top_over_the_element_eV": {"r²SCAN": 2.8, "PBEsol": 2.5, "RPBE": 2.87}, "end_over_start_eV": {"r²SCAN": 0.85, "PBEsol": 0.59, "RPBE": 0.84}, "log10_of_the_hop's_rate_per_s": {"100 °C": {"r²SCAN": -5.7, "PBEsol": -4.4, "RPBE": -5.5, "spread": 1.3}, "400 °C": {"r²SCAN": 2.8, "PBEsol": 3.6, "RPBE": 3.0, "spread": 0.8}}, "in_r²SCAN": {"start's_distance_from_the_void_Å": 1.9, "at_the_start": {"neighbours": {"N": {"count": 3, "shortest_Å": 2.48, "mean_Å": 2.77}, "Ru": {"count": 4, "shortest_Å": 2.37, "mean_Å": 2.82}, "Ta": {"count": 11, "shortest_Å": 3.09, "mean_Å": 3.54}}, "charge_e": 1.05, "volume_Å³": 18.7, "moment_μB": 0.0, "atoms_near": "Ru 1.84 -1.06 -1.05; N -1.02 2.26 0.01; Ru -2.06 -1.31 1.16; N 1.05 1.99 1.82; N -2.90 -0.29 -0.41; Ru 1.82 -1.34 2.04; Ta 2.79 0.96 0.92; Ta -1.02 1.95 2.22; Ru -0.50 -0.84 3.01; Ta -2.18 -0.01 -2.33; N 2.36 2.06 -0.83; Ta 0.88 3.19 0.00; Ta -0.45 -3.29 0.53; Ta 0.72 0.47 -3.29; Ta -3.05 1.78 0.09"}, "host_atoms_displaced_over_1_Å_at_the_start": {"Ru": 3, "Ta": 1}, "rise_in_the_cell's_pressure_on_insertion_GPa": 4.8, "estimated_change_at_a_relaxed_volume_eV": {"solution_energy": -0.45, "barrier": 0.08}, "at_the_top": {"neighbours": {"N": {"count": 4, "shortest_Å": 2.4, "mean_Å": 2.74}, "Ru": {"count": 6, "shortest_Å": 2.72, "mean_Å": 3.0}, "Ta": {"count": 8, "shortest_Å": 3.09, "mean_Å": 3.4}}, "charge_e": 1.3, "volume_Å³": 17.5, "moment_μB": 0.0}, "moving_most_across_the_top": "Ru, 2.8 Å from the guest", "at_the_end": {"neighbours": {"N": {"count": 4, "shortest_Å": 2.4, "mean_Å": 2.72}, "Ru": {"count": 6, "shortest_Å": 2.79, "mean_Å": 2.98}, "Ta": {"count": 8, "shortest_Å": 3.02, "mean_Å": 3.41}}, "charge_e": 1.33, "volume_Å³": 17.4, "moment_μB": 0.0}, "jump_Å": 2.51, "neighbours_left_behind": 9, "other_atoms_that_moved_over_1_Å": ["Ru 2.8", "Ta 2.6", "N 2.4", "Ru 1.2", "N 1.2"], "band": [[0.0, 0.0], [0.4, 0.17], [0.6, 0.83], [0.8, 0.54], [1.0, 0.53], [1.6, 0.75], [1.7, 0.64], [2.0, 0.86], [2.4, 1.38], [2.5, 1.08], [2.5, 0.92]], "moved_with_spin": false, "rise_in_the_cell's_pressure_from_start_to_top_GPa": -0.46}}], "run_times": ["a search for paths on the learned potential PET-MAD-S 1.6 (109 atoms): 3,395 s on 16 vCPUs (AMD EPYC).", "r²SCAN relaxations and elastic bands in our DFT code, for a guest in a void, 8 runs (109 atoms): 50 to 157 s each on one H100.", "searches for saddles and their ends with a learned potential, and not DFT, 6 runs (109 atoms): 10 to 103 s each on one shared H100.", "searches for lower electronic states, and single points in r²SCAN, PBEsol and RPBE, in our DFT code, 7 runs (108 to 109 atoms): 48 to 154 s each on one H100.", "a search for paths on the learned potential PET-MAD-S 1.6 (109 atoms): 1,909 s on 4 vCPUs (AMD EPYC).", "r²SCAN relaxation of an element's crystal in our DFT code (4 atoms): 338 s on 8 vCPUs (AMD EPYC).", "PBEsol relaxation of an element's crystal in our DFT code (4 atoms): 19 s on 8 vCPUs (AMD EPYC).", "RPBE relaxation of an element's crystal in our DFT code (4 atoms): 20 s on 8 vCPUs (AMD EPYC).", "searches for lower electronic states, and single points in r²SCAN, PBEsol and RPBE, in our DFT code, 2 runs (108 atoms): 45 to 55 s each on one H200."]}